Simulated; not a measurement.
{"material": "amorphous Sm₀.₉Nb₀.₁O₁.₆ on GaN", "family": "amorphous insulators on GaN and silicon carbide", "design": {"channel": "GaN", "host": "Sm", "guest": "Nb", "share": 0.1, "nitrogen": 0}, "what": "one cell of amorphous Sm₀.₉Nb₀.₁O₁.₆", "formula": "Nb4Sm34O61", "method": "Quenched from the melt with the learned potential PET-MAD, which also gave the vibrations, and relaxed with its cell in r²SCAN (our DFT code). The gap with vibrations is from one snapshot, so its difference from the gap at rest is noisy. A gap is at Γ. It passes over one filled level for every 20 anions, and up to as many empty ones that are spread over fewer than ten atoms. The optical permittivity is from r²SCAN in VASP.", "check_against_measurements": {"summary": "Barriers for holes were compared with 18 photoemission values from three groups, mostly of simple oxides on GaN. A change of insulator within one group's values was 0.63 eV off, against 1.03 eV for predicting no change, but among the metal oxides alone it was hardly better than predicting no change. Barriers for electrons failed the same check (1.6 eV off, no better than no change), and oxynitrides, the interface's own dipole and the other properties are unchecked.", "properties": {"barrier for holes": {"bar": "missed, with an error in a change of 0.63 eV, where 0.5 was allowed and predicting no change gives 1.03", "least_change_taken_as_resolved": "0.65 eV"}}, "failed": {"barrier for electrons": "an error in a change of 1.63 eV, against a bar of 0.50 and 1.60 for predicting no change"}}, "known_limit": "Against 12 measured cases on GaN and SiC, ten of this method's conduction edges were within about 0.8 eV, as often high as low. MgO's was about 3 eV too low, and that of an oxide of Al and Ti 1.5 eV too high. So a change in the barrier for electrons between insulators was no better than predicting none. Where our DFT code holds a lanthanide's 4f shell in the core, it uses pslibrary's PAW files with an added f projector. That projector was set by agreement with VASP, so a repeat in VASP isn't wholly independent.", "caveats": ["The learned potential treated Sm as Y. DFT has Sm with its 4f shell in the core, so the edges leave out any 4f levels.", "By our own rule, a cell is partly crystallised if its cations' strongest Bragg peak is over half a perfect crystal's. Glassy ones have 0.15 to 0.4 of it, and some lie between.", "The hybrid's gaps of these glasses can miss those of real films by about 2 eV either way. Silica's is 9.9 eV against a measured 8.9 (Afanas'ev and Stesmans, 2000), and MgO's barriers on GaN are 2.3 eV for holes and 0.1 for electrons, against a measured 1.2 and 2.8 (Supardan and colleagues, 2019)."], "quench_ps": 13.8, "partly_crystallised": false, "density_g_cm3": 6.66, "optical_permittivity_zz": 3.922, "gap_ev": {"r2scan": 3.927, "hse06": 4.956, "dielectric_dependent_pbe0": 5.756, "dielectric_dependent_pbe0_with_vibrations": 5.573}, "cations": {"Nb": {"anions_around": 5.5, "median_bond_angstrom": 1.975}, "Sm": {"anions_around": 6.088, "median_bond_angstrom": 2.348}}, "largest_force_left_ev_angstrom": 0.051, "structure_from_learned_potential": {"lattice_angstrom": [[11.528, 0.0, 0.0], [0.0, 11.528, 0.0], [0.0, 0.0, 11.528]], "sites_fractional": [["Nb", 0.727, 0.1357, 0.7734], ["O", 0.8284, 0.2574, 0.8232], ["O", 0.509, 0.9296, 0.0485], ["Sm", 0.4668, 0.242, 0.7375], ["Sm", 0.2672, 0.0261, 0.7593], ["Sm", 0.6114, 0.3313, 0.1864], ["Sm", 0.3014, 0.2961, 0.9817], ["Sm", 0.7875, 0.389, 0.6558], ["O", 0.6562, 0.4631, 0.0493], ["O", 0.1857, 0.2477, 0.1468], ["O", 0.9589, 0.8556, 0.0218], ["Sm", 0.2415, 0.2454, 0.5524], ["O", 0.9523, 0.4004, 0.0651], ["O", 0.1265, 0.9518, 0.8572], ["O", 0.105, 0.2988, 0.9366], ["Sm", 0.9559, 0.9999, 0.896], ["Sm", 0.7326, 0.8702, 0.381], ["O", 0.3968, 0.3872, 0.8398], ["Sm", 0.8072, 0.4343, 0.9329], ["Sm", 0.9603, 0.7502, 0.1851], ["O", 0.5674, 0.5677, 0.5083], ["O", 0.6615, 0.7658, 0.8225], ["O", 0.3622, 0.8527, 0.483], ["O", 0.2692, 0.4851, 0.0218], ["Sm", 0.8078, 0.7573, 0.9449], ["Sm", 0.7451, 0.5531, 0.4262], ["O", 0.4451, 0.2726, 0.1131], ["O", 0.6558, 0.0341, 0.6572], ["Sm", 0.6259, 0.6306, 0.1664], ["Sm", 0.3045, 0.6506, 0.1238], ["Nb", 0.9461, 0.2942, 0.4188], ["O", 0.6972, 0.9692, 0.2038], ["Sm", 0.6137, 0.6366, 0.6818], ["O", 0.168, 0.3797, 0.6628], ["Sm", 0.6563, 0.1722, 0.467], ["Sm", 0.3411, 0.2227, 0.2642], ["O", 0.1046, 0.6597, 0.0847], ["Sm", 0.5144, 0.5046, 0.9198], ["O", 0.5237, 0.2662, 0.3566], ["O", 0.3442, 0.5632, 0.304], ["Sm", 0.451, 0.4308, 0.4363], ["O", 0.7536, 0.0004, 0.8936], ["O", 0.8338, 0.124, 0.4131], ["O", 0.8717, 0.8807, 0.5294], ["O", 0.045, 0.665, 0.5486], ["Sm", 0.4901, 0.9459, 0.5849], ["Sm", 0.3016, 0.5122, 0.7089], ["O", 0.076, 0.1922, 0.4381], ["O", 0.3387, 0.1604, 0.8577], ["O", 0.4515, 0.6245, 0.7847], ["O", 0.3417, 0.0406, 0.2881], ["O", 0.6317, 0.8027, 0.5703], ["Sm", 0.856, 0.0734, 0.2241], ["O", 0.7957, 0.5777, 0.6116], ["O", 0.6682, 0.4779, 0.7992], ["Sm", 0.7655, 0.8783, 0.6908], ["Sm", 0.0883, 0.5079, 0.9677], ["O", 0.2754, 0.3493, 0.3934], ["O", 0.3556, 0.7945, 0.2535], ["O", 0.9267, 0.2641, 0.5882], ["O", 0.1247, 0.1286, 0.6669], ["O", 0.0107, 0.438, 0.4042], ["O", 0.1051, 0.7343, 0.3325], ["O", 0.3137, 0.5806, 0.5319], ["O", 0.3795, 0.1146, 0.6125], ["O", 0.9524, 0.2496, 0.2472], ["Sm", 0.2369, 0.9004, 0.357], ["O", 0.9178, 0.8028, 0.7879], ["Sm", 0.4382, 0.6975, 0.415], ["Nb", 0.0311, 0.2596, 0.0974], ["O", 0.4031, 0.361, 0.6037], ["Sm", 0.1818, 0.5384, 0.4101], ["O", 0.9366, 0.4413, 0.7682], ["Sm", 0.9633, 0.6218, 0.7218], ["O", 0.7794, 0.3627, 0.4499], ["O", 0.6559, 0.2484, 0.6524], ["O", 0.5922, 0.7593, 0.3095], ["Sm", 0.4961, 0.9267, 0.2386], ["O", 0.8605, 0.7012, 0.3726], ["O", 0.1383, 0.6128, 0.8106], ["Sm", 0.9801, 0.0591, 0.5525], ["O", 0.8794, 0.0517, 0.7199], ["O", 0.9272, 0.9052, 0.2959], ["O", 0.0939, 0.9145, 0.4887], ["O", 0.2933, 0.7792, 0.9803], ["Sm", 0.6353, 0.062, 0.0305], ["O", 0.9644, 0.1187, 0.0526], ["O", 0.4132, 0.9047, 0.7543], ["Nb", 0.9941, 0.7836, 0.4542], ["O", 0.903, 0.5998, 0.9194], ["O", 0.6025, 0.1729, 0.872], ["Sm", 0.0372, 0.2814, 0.7515], ["O", 0.6192, 0.4924, 0.2929], ["O", 0.7896, 0.6994, 0.1233], ["Sm", 0.4618, 0.8027, 0.9043], ["O", 0.7237, 0.1943, 0.1371], ["O", 0.5885, 0.0027, 0.4168], ["Sm", 0.1228, 0.7774, 0.9217], ["O", 0.4878, 0.6503, 0.0426]]}, "structure_after_r2scan": {"lattice_angstrom": [[11.215, 0.253, 0.116], [0.253, 12.021, -0.293], [0.116, -0.293, 11.959]], "sites_fractional": [["Nb", 0.7317, 0.145, 0.7604], ["O", 0.832, 0.2655, 0.8121], ["O", 0.5411, 0.9172, 0.043], ["Sm", 0.4694, 0.2552, 0.7317], ["Sm", 0.268, 0.0375, 0.775], ["Sm", 0.6278, 0.3108, 0.1814], ["Sm", 0.2993, 0.3013, 0.9873], ["Sm", 0.7871, 0.3897, 0.6516], ["O", 0.6355, 0.445, 0.0465], ["O", 0.177, 0.2675, 0.1503], ["O", 0.9357, 0.8735, 0.0335], ["Sm", 0.2452, 0.2474, 0.545], ["O", 0.9365, 0.4056, 0.0697], ["O", 0.1213, 0.9606, 0.8665], ["O", 0.1016, 0.3031, 0.942], ["Sm", 0.9368, 0.0086, 0.9063], ["Sm", 0.7276, 0.8518, 0.4128], ["O", 0.3684, 0.3894, 0.8323], ["Sm", 0.7962, 0.4392, 0.9256], ["Sm", 0.9498, 0.7689, 0.201], ["O", 0.578, 0.5743, 0.4976], ["O", 0.6579, 0.763, 0.8194], ["O", 0.3535, 0.8686, 0.4743], ["O", 0.2795, 0.4925, 0.0253], ["Sm", 0.7857, 0.7659, 0.9652], ["Sm", 0.7705, 0.5404, 0.4194], ["O", 0.4539, 0.2471, 0.1063], ["O", 0.6639, 0.0441, 0.6419], ["Sm", 0.6203, 0.6119, 0.1733], ["Sm", 0.2966, 0.6615, 0.1298], ["Nb", 0.9446, 0.2822, 0.4175], ["O", 0.7678, 0.9042, 0.2402], ["Sm", 0.6049, 0.637, 0.6779], ["O", 0.1642, 0.3751, 0.6613], ["Sm", 0.6548, 0.1672, 0.4651], ["Sm", 0.3409, 0.2179, 0.2609], ["O", 0.0923, 0.6698, 0.0834], ["Sm", 0.4898, 0.5068, 0.9211], ["O", 0.5265, 0.2608, 0.3442], ["O", 0.3523, 0.5637, 0.2968], ["Sm", 0.4634, 0.4355, 0.4271], ["O", 0.7245, 0.018, 0.8664], ["O", 0.8446, 0.121, 0.4081], ["O", 0.8826, 0.8725, 0.5419], ["O", 0.0578, 0.6566, 0.5607], ["Sm", 0.4805, 0.9527, 0.5813], ["Sm", 0.2892, 0.516, 0.6998], ["O", 0.0856, 0.1848, 0.4245], ["O", 0.3741, 0.1514, 0.8816], ["O", 0.4364, 0.6268, 0.7878], ["O", 0.3527, 0.0392, 0.2748], ["O", 0.6237, 0.8058, 0.5813], ["Sm", 0.8715, 0.0523, 0.2178], ["O", 0.7982, 0.5738, 0.6087], ["O", 0.6553, 0.4802, 0.794], ["Sm", 0.7581, 0.8835, 0.7057], ["Sm", 0.0807, 0.5149, 0.9702], ["O", 0.2762, 0.3547, 0.3902], ["O", 0.3607, 0.7996, 0.2509], ["O", 0.9342, 0.2594, 0.5811], ["O", 0.134, 0.129, 0.6602], ["O", 0.9937, 0.4278, 0.4082], ["O", 0.1175, 0.7196, 0.344], ["O", 0.3135, 0.5754, 0.5239], ["O", 0.3833, 0.1238, 0.6231], ["O", 0.9343, 0.2547, 0.2456], ["Sm", 0.2205, 0.9161, 0.3358], ["O", 0.9134, 0.8098, 0.8081], ["Sm", 0.4253, 0.7034, 0.4154], ["Nb", 0.0185, 0.2714, 0.1032], ["O", 0.4123, 0.3656, 0.5929], ["Sm", 0.1783, 0.529, 0.4019], ["O", 0.9367, 0.4451, 0.7703], ["Sm", 0.9519, 0.6249, 0.7304], ["O", 0.7742, 0.3494, 0.4517], ["O", 0.66, 0.249, 0.6462], ["O", 0.5933, 0.7474, 0.3173], ["Sm", 0.5165, 0.9164, 0.235], ["O", 0.8801, 0.7077, 0.3811], ["O", 0.1339, 0.6138, 0.8183], ["Sm", 0.9858, 0.0549, 0.5496], ["O", 0.8894, 0.0614, 0.7234], ["O", 0.0241, 0.9322, 0.2716], ["O", 0.1068, 0.8988, 0.5015], ["O", 0.2847, 0.7902, 0.993], ["Sm", 0.5648, 0.0928, 0.995], ["O", 0.9649, 0.1352, 0.0502], ["O", 0.4127, 0.9081, 0.7572], ["Nb", 0.0167, 0.7714, 0.4719], ["O", 0.8887, 0.6058, 0.918], ["O", 0.6132, 0.2121, 0.8612], ["Sm", 0.0361, 0.2758, 0.7569], ["O", 0.6402, 0.4728, 0.2913], ["O", 0.7879, 0.6779, 0.1264], ["Sm", 0.4581, 0.8015, 0.9048], ["O", 0.6973, 0.138, 0.13], ["O", 0.5873, 0.9984, 0.4117], ["Sm", 0.1085, 0.7859, 0.9269], ["O", 0.4889, 0.6569, 0.0416]]}, "run_times": ["r²SCAN and HSE06 on the channel's crystal in our DFT code (4 atoms): 11 s on 16 vCPUs (Intel Xeon).", "melt, quench and vibrations of the glass with PET-MAD, 6 runs (99 atoms): 1,096 to 3,102 s each on 4 vCPUs (AMD EPYC, Intel Xeon).", "r²SCAN relaxation of the glass in our DFT code, 6 runs (99 atoms): 190 to 900 s each on 16 vCPUs (AMD EPYC, Intel Xeon).", "levels of the glass in our DFT code, once with HSE06 and twice with dielectric-dependent PBE0, 6 runs (99 atoms): 248 to 520 s each on 16 vCPUs (AMD EPYC, Intel Xeon).", "melt and quench of the insulator on the channel with PET-MAD, 10 runs (281 atoms): 1,235 to 3,147 s each on 16 vCPUs (AMD EPYC).", "r²SCAN relaxation of the stack in our DFT code, 10 runs (371 atoms): 451 to 1,126 s each on 16 vCPUs (AMD EPYC, Intel Xeon)."]}